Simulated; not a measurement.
{"series": "surface segregation, as the face changes (dopant: Sb; its sublattice: anion sites; crystal: GaAs; cover: none)", "what_changes": "the face", "about": "These values are gathered from the members' own records, and the series may have further members that aren't given here. A pair of members is compared in the methods that have both. The methods disagree on it if two put it in opposite orders, each by more than any stated margin, and it's otherwise too close to tell if one is within that margin. Signs are counted likewise. A percentage is null where the mean size is within the margin. Agreement between methods doesn't show that they're right.", "quantities": [{"quantity": "the segregation energy from a deep layer to the lowest site in the outermost layer of the atoms that it replaces, with any cover left in place, in eV", "methods_and_checks": ["Plane-wave PAW DFT on slabs in the DFT code, with no zero-point terms. The structures were relaxed with r²SCAN+rVV10, and any other method is a single point on those. This sort of step missed our check against measurements. Against 6 measured segregation enthalpies on Si(001) and Ge(001), r²SCAN+rVV10 was off by 0.29 eV on average (53% of their mean size), and too low in 4. On the same structures the error was 0.30 eV (53%) in HSE06-D3(BJ), 0.26 eV (47%) in rev-vdW-DF2, 0.28 eV (51%) in RPBE. Of 9 differences over 0.3 eV between those cases, r²SCAN+rVV10 had the right sign in 8, and was off by 0.39 eV (72%) on average. The references are all one laboratory's, from growth that may not have reached equilibrium, and no compound was checked. RPBE has no dispersion term, so can put a state that dispersion binds, as it does a large adsorbed molecule, far too high. The methods' agreement is therefore also counted without it. "], "members": [{"member": "(001)-c(4×4)α", "r²SCAN+rVV10": -0.72, "HSE06-D3(BJ)": -0.65, "rev-vdW-DF2": -0.67, "RPBE": -0.68}, {"member": "(001)-c(4×4)β", "r²SCAN+rVV10": -0.83, "HSE06-D3(BJ)": -0.77, "rev-vdW-DF2": -0.75, "RPBE": -0.77, "ωB97M-V": -0.81}, {"member": "(001)-β2(2×4)", "r²SCAN+rVV10": -0.51, "HSE06-D3(BJ)": -0.44, "rev-vdW-DF2": -0.49, "RPBE": -0.54, "ωB97M-V": -0.46}, {"member": "(110)", "r²SCAN+rVV10": -0.39, "HSE06-D3(BJ)": -0.32, "rev-vdW-DF2": -0.39, "RPBE": -0.41, "ωB97M-V": -0.34}, {"member": "(111)A-2×2", "r²SCAN+rVV10": -0.22, "HSE06-D3(BJ)": -0.19, "rev-vdW-DF2": -0.24, "RPBE": -0.24, "ωB97M-V": -0.13}, {"member": "(111)B-2×2", "r²SCAN+rVV10": -0.64, "HSE06-D3(BJ)": -0.55, "rev-vdW-DF2": -0.62, "RPBE": -0.67, "ωB97M-V": -0.57}], "agreement": {"margin": 0.03, "all methods but RPBE": {"on_each_member's_sign": {"agree": 6, "disagree": 0}, "on_each_pair's_order": {"agree": 15, "disagree": 0}}, "all methods": {"on_each_member's_sign": {"agree": 6, "disagree": 0}, "on_each_pair's_order": {"agree": 14, "disagree": 0, "too_close_to_tell": 1}}, "HSE06-D3(BJ) against r²SCAN+rVV10": {"on_each_member's_sign": {"agree": 6, "disagree": 0}, "on_each_pair's_order": {"agree": 15, "disagree": 0}, "mean_difference": 0.065, "mean_absolute_difference_as_percent_of_the_mean_size": 11.8, "mean_absolute_difference_in_changes_between_members_as_percent_of_their_mean_size": 7.9}, "rev-vdW-DF2 against r²SCAN+rVV10": {"on_each_member's_sign": {"agree": 6, "disagree": 0}, "on_each_pair's_order": {"agree": 15, "disagree": 0}, "mean_difference": 0.025, "mean_absolute_difference_as_percent_of_the_mean_size": 5.7, "mean_absolute_difference_in_changes_between_members_as_percent_of_their_mean_size": 15.6}, "ωB97M-V against r²SCAN+rVV10": {"on_each_member's_sign": {"agree": 5, "disagree": 0}, "on_each_pair's_order": {"agree": 10, "disagree": 0}, "mean_difference": 0.056, "mean_absolute_difference_as_percent_of_the_mean_size": 10.8, "mean_absolute_difference_in_changes_between_members_as_percent_of_their_mean_size": 10.9}, "RPBE against r²SCAN+rVV10": {"on_each_member's_sign": {"agree": 6, "disagree": 0}, "on_each_pair's_order": {"agree": 14, "disagree": 0, "too_close_to_tell": 1}, "mean_difference": 0.0, "mean_absolute_difference_as_percent_of_the_mean_size": 6.0, "mean_absolute_difference_in_changes_between_members_as_percent_of_their_mean_size": 15.8}}}, {"quantity": "the segregation energy from a deep layer to the lowest site in the second outermost layer of the atoms that it replaces, with any cover left in place, in eV", "methods_and_checks": ["Plane-wave PAW DFT on slabs in the DFT code, with no zero-point terms. The structures were relaxed with r²SCAN+rVV10, and any other method is a single point on those. This sort of step missed our check against measurements. Against 6 measured segregation enthalpies on Si(001) and Ge(001), r²SCAN+rVV10 was off by 0.29 eV on average (53% of their mean size), and too low in 4. On the same structures the error was 0.30 eV (53%) in HSE06-D3(BJ), 0.26 eV (47%) in rev-vdW-DF2, 0.28 eV (51%) in RPBE. Of 9 differences over 0.3 eV between those cases, r²SCAN+rVV10 had the right sign in 8, and was off by 0.39 eV (72%) on average. The references are all one laboratory's, from growth that may not have reached equilibrium, and no compound was checked. RPBE has no dispersion term, so can put a state that dispersion binds, as it does a large adsorbed molecule, far too high. The methods' agreement is therefore also counted without it. "], "members": [{"member": "(001)-c(4×4)α", "r²SCAN+rVV10": -0.51, "HSE06-D3(BJ)": -0.47, "rev-vdW-DF2": -0.47, "RPBE": -0.47}, {"member": "(001)-c(4×4)β", "r²SCAN+rVV10": -0.5, "HSE06-D3(BJ)": -0.47, "rev-vdW-DF2": -0.47, "RPBE": -0.46, "ωB97M-V": -0.48}, {"member": "(001)-β2(2×4)", "r²SCAN+rVV10": -0.57, "HSE06-D3(BJ)": -0.52, "rev-vdW-DF2": -0.51, "RPBE": -0.51, "ωB97M-V": -0.54}, {"member": "(110)", "r²SCAN+rVV10": -0.06, "HSE06-D3(BJ)": -0.04, "rev-vdW-DF2": -0.08, "RPBE": -0.08, "ωB97M-V": -0.04}, {"member": "(111)A-2×2", "r²SCAN+rVV10": -0.06, "HSE06-D3(BJ)": -0.06, "rev-vdW-DF2": -0.06, "RPBE": -0.07, "ωB97M-V": -0.06}, {"member": "(111)B-2×2", "r²SCAN+rVV10": -0.27, "HSE06-D3(BJ)": -0.24, "rev-vdW-DF2": -0.25, "RPBE": -0.22, "ωB97M-V": -0.25}], "agreement": {"margin": 0.03, "all methods but RPBE": {"on_each_member's_sign": {"agree": 6, "disagree": 0}, "on_each_pair's_order": {"agree": 13, "disagree": 0, "too_close_to_tell": 2}}, "all methods": {"on_each_member's_sign": {"agree": 6, "disagree": 0}, "on_each_pair's_order": {"agree": 13, "disagree": 0, "too_close_to_tell": 2}}, "HSE06-D3(BJ) against r²SCAN+rVV10": {"on_each_member's_sign": {"agree": 6, "disagree": 0}, "on_each_pair's_order": {"agree": 13, "disagree": 0, "too_close_to_tell": 2}, "mean_difference": 0.0283, "mean_absolute_difference_as_percent_of_the_mean_size": 8.6, "mean_absolute_difference_in_changes_between_members_as_percent_of_their_mean_size": 7.5}, "rev-vdW-DF2 against r²SCAN+rVV10": {"on_each_member's_sign": {"agree": 6, "disagree": 0}, "on_each_pair's_order": {"agree": 13, "disagree": 0, "too_close_to_tell": 2}, "mean_difference": 0.0217, "mean_absolute_difference_as_percent_of_the_mean_size": 8.6, "mean_absolute_difference_in_changes_between_members_as_percent_of_their_mean_size": 12.8}, "ωB97M-V against r²SCAN+rVV10": {"on_each_member's_sign": {"agree": 5, "disagree": 0}, "on_each_pair's_order": {"agree": 9, "disagree": 0, "too_close_to_tell": 1}, "mean_difference": 0.018, "mean_absolute_difference_as_percent_of_the_mean_size": 6.2, "mean_absolute_difference_in_changes_between_members_as_percent_of_their_mean_size": 4.1}, "RPBE against r²SCAN+rVV10": {"on_each_member's_sign": {"agree": 6, "disagree": 0}, "on_each_pair's_order": {"agree": 13, "disagree": 0, "too_close_to_tell": 2}, "mean_difference": 0.0267, "mean_absolute_difference_as_percent_of_the_mean_size": 11.2, "mean_absolute_difference_in_changes_between_members_as_percent_of_their_mean_size": 14.0}}}]}